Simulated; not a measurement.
{"formula": "Nb2V3Pt", "space_group": "P6_3/mmc", "property": "relaxed structure and formation energy", "method": {"name": "r²SCAN", "program": "dft", "known_error": "On alloys and other crystals with few anions or none in our tests, it missed measured formation enthalpies by 0.05 eV per atom and volumes by 1.5% on average. Its competing phases and elements may have used any of our builds. Put on one zero, their energies agreed within 0.13 meV per atom in nine of ten, but about one magnetic run in fifty ended in another state."}, "notes": ["A learned potential took the relaxation's first steps, and DFT finished it. No distortion of lower symmetry was looked for, except any that an order of spins or orbitals brings, so the crystal may be unstable against one.", "The values with spin–orbit coupling rest on a further run, with no atom moved. All the others leave it out.", "The hull is built from a list of measured and predicted phases of these elements, in the same method. Most of those were relaxed by a learned potential and then loosely by DFT, which in a few left the potential's cell as it was.", "In our tests the cohesive energies of 22 transition metals missed by 0.4 eV per atom on average, and a compound carries its elements' errors in proportion.", "The states at the Fermi level are averaged over about 0.1 eV.", "The formation energy is relative to bcc Nb, bcc V and fcc Pt.", "Our list of phases has no other structure of this formula, so none was compared."], "structure": {"cell": {"a": 5.008, "c": 8.448}, "sites": [["Nb", "4f", "1/3", "2/3", 0.0585], ["V", "6h", 0.826, 0.652, 0.25], ["Pt", "2a", 0, 0, 0]], "relaxed_in": "r²SCAN", "before_relaxation": {"source": "a guess, made by putting other elements into another crystal's structure, and relaxing or resizing it with learned potentials", "space_group": "P6_3/mmc", "cell": {"a": 5.008, "c": 8.457}, "sites": [["Nb", "4f", "1/3", "2/3", 0.0612], ["V", "6h", 0.8254, 0.6508, 0.25], ["Pt", "2a", 0, 0, 0]]}}, "values": {"formation_energy_eV_per_atom": -0.352, "energy_above_hull_meV_per_atom": 10, "cohesive_energy_eV_per_atom": 5.78, "band_gap_eV": 0.0, "states_at_fermi_level_per_eV_per_atom": 0.95, "unenhanced_sommerfeld_coefficient_mJ_per_K2_per_mol_of_atoms": 2.23, "density_g_per_cm3": 9.66, "volume_Å3_per_atom": 15.29, "magnetic_order": "none", "formation_energy_with_spin_orbit_eV_per_atom": -0.36, "band_gap_with_spin_orbit_eV": 0.0, "states_at_fermi_level_with_spin_orbit_per_eV_per_atom": 0.96, "dimensions_of_bonding": 3, "is_polar": false, "nearest_neighbours_Å": {"V–V": 2.39, "V–Pt": 2.6, "Nb–Pt": 2.93}, "neighbours": {"Nb": "3 Pt at 2.93 Å, 9 V (3 at 2.95 and 6 at 2.98 Å) and 4 Nb (3 at 3.06 and 1 at 3.24 Å)", "V": "4 V (2 at 2.39 and 2 at 2.61 Å), 2 Pt at 2.60 Å and 6 Nb (2 at 2.95 and 4 at 2.98 Å) [icosahedron]", "Pt": "6 V at 2.60 Å and 6 Nb at 2.93 Å [icosahedron]"}, "lowest_mixture_of_other_formulas": [{"formula": "V13Pt3", "space_group": "Fm-3", "share_of_atoms": 0.524, "formation_energy_eV_per_atom": -0.419, "structure_is_from": "our own calculations"}, {"formula": "Nb13Pt3", "space_group": "Fm-3", "share_of_atoms": 0.365, "formation_energy_eV_per_atom": -0.37, "structure_is_from": "our own calculations"}, {"formula": "NbV2", "space_group": "P6_3/mmc", "share_of_atoms": 0.111, "formation_energy_eV_per_atom": -0.063, "structure_is_by_analogy": true}], "energy_above_that_mixture_meV_per_atom": 10}, "notes_on_the_results": {"notes": ["The relaxed crystal is itself among the listed phases, one built by analogy with a form of Nb₂PtAl₃.", "No lower state came from starting with parallel or opposed spins."]}, "run_times": {"relaxation_and_ground_state": ["The learned potential PET-OMat, first guess at the structure, which DFT may not use (12 atoms): 10 s on 4 vCPUs (AMD EPYC).", "r²SCAN single point, 8 runs (12 atoms): from 8 s (245 k-points, light settings) to 20 s (245 k-points, spin-polarised, light settings) on 4 vCPUs (AMD EPYC), summing to 1.9 min.", "r²SCAN single point, 4 runs (spin-polarised, light settings): from 14 s (12 atoms, 245 k-points) to 29 s (24 atoms, 120 k-points) on 16 vCPUs, summing to 91 s.", "r²SCAN relaxation (12 atoms, 320 k-points, 5 steps): 9 s on 16 vCPUs (AMD EPYC).", "r²SCAN single point with band energies (12 atoms, 320 k-points, bands at 125 k-points): 12 s on 16 vCPUs (AMD EPYC).", "r²SCAN single point with density of states (12 atoms, 144 k-points, 1,152-point k-mesh for the density of states): 15 s on 4 vCPUs (AMD EPYC).", "r²SCAN+SOC single point with density of states (12 atoms, 144 k-points, 1,152-point k-mesh for the density of states): 27 s on 16 vCPUs (AMD EPYC).", "Together these used 46 vCPU-minutes."]}}